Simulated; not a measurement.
{"formula": "Y3Ir8Cu", "space_group": "R3m", "property": "plasma frequency and Fermi velocity", "method": {"name": "r²SCAN", "program": "The DFT code and BoltzTraP2 26.3.1", "known_error": "In our tests on 28 metals, its plasma frequencies missed the measured ones by 13% in the median and were mostly too high, most of all in the magnets Fe and FeSn, at 1.7 and 2.6 times the measured."}, "notes": ["BoltzTraP2 interpolated the bands from 728 irreducible k-points. The sums over the Fermi surface are at 300 K, without spin–orbit coupling. The plasma frequency is Drude's, unscreened. All electrons are taken to have one mean free path λ, which isn't calculated. Correlations that make electrons heavier are left out."], "values": {"plasma_frequency_eV": 3.11, "rms_fermi_velocity_1e5_m_per_s": 2.78, "resistivity_times_mean_free_path_1e-16_ohm_m2": 15.1, "lowest_plasma_frequency_eV": 2.89, "highest_plasma_frequency_eV": 3.21, "resistivity_times_mean_free_path_along_best_axis_1e-16_ohm_m2": 14.3, "resistivity_times_mean_free_path_along_worst_axis_1e-16_ohm_m2": 17.1}, "structure": {"cell": {"a": 5.285, "c": 25.843}, "sites": [["Y", "3a", 0, 0, 0], ["Y", "3a", 0, 0, 0.1295], ["Y", "3a", 0, 0, 0.5146], ["Ir", "3a", 0, 0, 0.3164], ["Ir", "3a", 0, 0, 0.817], ["Ir", "9b", 0.1666, 0.8334, 0.4], ["Ir", "9b", 0.1666, 0.8334, 0.9012], ["Cu", "3a", 0, 0, 0.6448]], "relaxed_in": "r²SCAN", "starting_structure": "a calculated one from the Alexandria database"}, "ground_state": {"method": "r²SCAN", "program": "dft", "energy_above_hull_meV_per_atom": 75, "magnetic_order": "none"}, "notes_on_the_results": {"notes": ["The plasma frequency is 3.21 eV in the ab plane and 2.89 along c, with a root mean square of 3.11. On their own k-mesh, these sums have 0.83 states per eV and atom at the Fermi level.", "The resistivity times λ is 14.3 × 10⁻¹⁶ Ω m² in the ab plane and 17.1 along c, with a harmonic mean of 15.1."]}, "run_times": {"this_property": ["r²SCAN single point with band energies (12 atoms, 256 k-points, bands at 48 k-points): 52 s on 4 vCPUs (Intel Xeon).", "r²SCAN single point with band energies, 6 runs (12 atoms, 256 k-points): from 24 s (bands at 132 k-points) to 91 s (bands at 728 k-points) on 16 vCPUs (Intel Xeon), summing to 5.2 min.", "BoltzTraP2, band interpolation and Boltzmann transport, 4 runs (12 atoms): from 3 s (8 bands, 48 irreducible k-points) to 5 s (9 bands, 728 irreducible k-points) on 4 vCPUs (Intel Xeon), summing to 14 s.", "Together these used 87 vCPU-minutes."]}}